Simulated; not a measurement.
{"formula": "V3Ru3Ir2", "space_group": "Pmmm", "property": "magnetic ground state among collinear orders", "method": {"name": "r²SCAN", "program": "dft", "known_error": "On metals of V to Ni other than oxides and halides in our tests, it told rightly whether a magnet has a net moment or is an antiferromagnet in 82 of 96, made strong magnets' net moments 14% too large on average, and gave moments to 13 of 22 that have no magnetic order. Its competing phases and elements may have used any of our builds. Put on one zero, their energies agreed within 0.13 meV per atom in nine of ten, but about one magnetic run in fifty ended in another state."}, "notes": ["The moments are spins alone, and a site's is that within a sphere whose radius is about 0.4 of its atom's shortest bond.", "A label such as V1 counts that element's sites, in the structure's order.", "The values with spin–orbit coupling rest on a further run, with no atom moved and the spins started along c. All the others leave it out.", "Plain r²SCAN's moments in the antiferromagnetic metals that we tested were about right where the measured ones are large, but 1 to 2 μB too high where those are about 2 μB or less. Plain r²SCAN also gives moments, small or large, to many metals that have no magnetic order."], "caution": "Some of these results are doubtful; see the notes after them.", "structure": {"cell": {"a": 3.656, "b": 3.814, "c": 7.817}, "sites": [["V", "1a", 0, 0, 0], ["V", "2r", 0, 0.5, 0.2656], ["Ru", "1c", 0, 0, 0.5], ["Ru", "1f", 0.5, 0.5, 0], ["Ru", "1h", 0.5, 0.5, 0.5], ["Ir", "2s", 0.5, 0, 0.2503]], "relaxed_in": "r²SCAN", "starting_structure": "a calculated one from the Alexandria database"}, "values": {"magnetic_order": "antiferromagnetic", "kind_of_order_is_decided_in_this_method": false, "net_moment_μB_per_formula_unit": 0.0, "site_moments_μB": {"V1": [0.58, -0.58]}, "with_spin_orbit": {"sizes_of_spin_moments_μB": {"V": {"from": 0.0, "to": 0.56}}}, "without_it_on_the_same_k_points": {"sizes_of_spin_moments_μB": {"V": {"from": 0.0, "to": 0.57}}}, "list_of_orders": [{"order": "spins opposed in all of the V1–V1 pairs at 3.65 Å, all of the V2–V2 pairs at 3.65 Å and none of the V1–V1 pairs at 3.82 Å (0.1 μB on Ru)", "energy_meV_per_magnetic_atom": -1.2}, {"order": "the ground state's order (spins opposed in all of the V1–V1 pairs at 3.65 Å and all at 3.82 Å)", "energy_meV_per_magnetic_atom": -1.2}, {"order": "parallel spins (0.2 to 0.5 μB on V and 0.2 μB on Ru)", "energy_meV_per_magnetic_atom": 0}]}, "ground_state": {"method": "r²SCAN", "program": "dft", "energy_above_hull_meV_per_atom": 76}, "notes_on_the_results": {"notes": ["By their coarse meshes of k-points, the list's energies can be several meV off.", "The magnetic order is undecided, since the lowest states are too close to rank with confidence. One of them has a net moment of 0.7 μB per formula unit, and the values are for another. Spins are opposed in all of the V1–V1 pairs at 3.66 Å and in all at 3.81 Å. The spins form alternating (110) layers, 2.6 Å apart. DFT often gives a metal weak moments that the real one lacks, so this one's may not be real.", "This is the lowest state found from 23 collinear starts. The list's distances and energies, per magnetic atom, are from rougher runs with fewer k-points, on the structure relaxed from parallel spins. With the two compared states relaxed and with the full k-points, this state lies 2.7 meV per magnetic atom below parallel spins. The list leaves out further states, from +6.8 up. The atoms that count as magnetic here are 1/3 of the V."]}}